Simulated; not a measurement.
{"step": "the O vacancy + H₂ → 2 H on its cations", "site": "a vacancy of O", "place": "1.2 Å into the amorphous HfO₂ from interface 1, amorphous HfO₂ under amorphous SiO₂", "stack": "amorphous HfO₂ on amorphous SiO₂", "series": ["the reactions of one O vacancy (at O222, a vacancy of O) in a stack of amorphous HfO₂ on amorphous SiO₂, by the reagent", "the step the O vacancy + H₂ → 2 H on its cations, at the O vacancy of amorphous HfO₂ in a stack of amorphous HfO₂ on amorphous SiO₂, by its depth at interface 1, amorphous HfO₂ under amorphous SiO₂", "the O vacancy + H₂ → 2 H on its cations, at the vacancy that O222 leaves in a stack of amorphous HfO₂ on amorphous SiO₂, and in stacks of the same bonding, by the share of Zr among Hf and Zr"], "model": "The clean cell has 225 atoms and is 11.0 × 11.0 Å in the plane. It repeats 12 Å of amorphous HfO₂ and 12 Å of amorphous SiO₂, with no vacuum. The periodic stack has 12 Å of amorphous HfO₂ and 12 Å of amorphous SiO₂, with two abrupt interfaces and no hydrogen. Both glasses were melted and quenched together, with walls to keep their cations from mixing, on the learned potential NEP89, and then annealed on the learned potential PET-MAD, while a restraint kept the layers from polarising along the normal. This one was chosen from 12 that r²SCAN relaxed, by their energies, gaps, built-in fields and odd coordinations. r²SCAN aged it by keeping whichever of 441 local disturbances lowered it, and relaxed its atoms and its period at a fixed area. It is one model of many possible local structures.", "method": "Plane-wave PAW DFT in our DFT code, with waves that fade out about a cutoff of 510 eV and end at 561, the one k-point (¼, ¼, ¼) and 0.01 eV of Gaussian smearing. A model of springs sketched routes for this step, with its possible partners and the sides from which they meet. PET-MAD and another learned potential followed those, and proposed 2 routes. The meta-GGA r²SCAN took a single point at each one's top, and relaxed the ends of each, with all atoms free in a fixed lattice. It ran a climbing-image nudged elastic band of five inner images on 2 of them, and the one with about the lowest top is given, with a preference for the named bonds and for low ends. The screened hybrid HSE06 then relaxed that route's ends and band again. The values in the double range-separated hybrid HISS are single points on HSE06's structures. The values in r²SCAN+rVV10 and the GGA RPBE are single points on r²SCAN's structures. The periodic images of each stage's fitted dipole are removed by this study's own model of layered dielectrics. Every functional's start, top and end were solved with a search for lower electronic states. This is one step at one site of one model, and another mechanism can be lower. The energies have no vibrations, tunnelling or temperature.", "known_errors": "Against 10 measured activation energies of H₂'s reaction with dangling bonds and of the H's loss, with zero-point terms, HSE06 was 0.35 eV off on average (16% of their size). That missed our marks, but beat predicting no change between like cases. The others' mean misses were: HISS 0.36 eV (17%), r²SCAN 0.39 eV (18%). At the Si and Ge of a channel, its barriers counted from H₂ in the gas were on average 0.33 eV too low (21%), and its energies to free an H atom 0.48 eV too high (18%). Some of the measured barriers count from H₂ dissolved in the oxide, which could move that first error by 0.1 eV (6%) either way. Those are all in Si, SiGe, SiC or SiO₂, and no other material's, passivant's or step's energy was checked. In 162 cases drawn at random, a wider search from another seed found a top over 0.1 eV lower in r²SCAN for 11, by up to 1.05 eV (65% of its barrier). In 124 cases, VASP's r²SCAN barrier on the same structures differed by 0.01 eV on average (0.9%). A site alone was relaxed once from the clean stack's structure, with no search for lower forms. ", "notes": ["In HSE06 and r²SCAN the start's H₂ is stretched, so it is bound to the site and not free.", "In HSE06 an atom over 5 Å away moves by over 0.4 Å between the ends, so the energies may include a change in the stack itself."], "conventions": "The reaction energy is the end's less the start's. Each is this route's own local minimum, with the reactants or the products side by side, and their lowest form can lie well under it. Atoms keep their numbers in the clean stack, but for added ones and the site's own H, which follow those, and z runs across the layers. Each near atom is given in one periodic image, so a bond may cross the cell's edge. An IAO charge is an atom's charge in our DFT code's intrinsic atomic orbitals.", "bonds_in_HSE06": {"broken": ["H226–H227"], "formed": ["Hf20–H226", "Hf40–H227"]}, "barrier_eV": {"HSE06": 0.15, "HISS": 0.21, "r²SCAN": 0.09, "r²SCAN+rVV10": 0.09, "RPBE": 0.13}, "reverse_barrier_eV": {"HSE06": 1.99, "HISS": 2.17, "r²SCAN": 1.91, "r²SCAN+rVV10": 1.87, "RPBE": 1.77}, "reaction_energy_eV": {"HSE06": -1.84, "HISS": -1.96, "r²SCAN": -1.81, "r²SCAN+rVV10": -1.78, "RPBE": -1.64}, "eV over the neutral site alone and H₂ in the gas": {"start": {"HSE06": 0.6, "HISS": 0.58, "r²SCAN": 0.5, "r²SCAN+rVV10": 0.39, "RPBE": 0.9}, "top": {"HSE06": 0.75, "HISS": 0.8, "r²SCAN": 0.59, "r²SCAN+rVV10": 0.49, "RPBE": 1.02}, "end": {"HSE06": -1.24, "HISS": -1.38, "r²SCAN": -1.31, "r²SCAN+rVV10": -1.38, "RPBE": -0.74}}, "agreement_of_the_functionals": {"spread_of_the_barrier": "0.12 eV, or 80% of HSE06's barrier", "all_give_the_reaction_energy_one_sign": true}, "paths": {"HSE06": {"distance_along_it_angstrom": [0.0, 0.86, 1.52, 2.24, 2.87, 3.54, 4.19], "uncorrected_energy_eV": [0.0, 0.15, -0.63, -1.56, -1.79, -1.83, -1.84], "lengths_angstrom": {"Hf20–H226": [3.21, 2.7, 2.2, 1.95, 1.89, 1.87, 1.87], "Hf24–H226": [2.13, 1.97, 1.95, 1.94, 1.91, 1.88, 1.88], "Hf40–H227": [3.05, 2.63, 2.45, 2.03, 1.97, 1.95, 1.94], "H226–H227": [0.78, 0.95, 1.55, 1.88, 1.97, 1.98, 1.98]}}, "r²SCAN": {"distance_along_it_angstrom": [0.0, 0.75, 1.28, 1.95, 2.4, 3.05, 3.56], "uncorrected_energy_eV": [0.0, 0.09, -0.39, -1.43, -1.7, -1.81, -1.81], "lengths_angstrom": {"Hf20–H226": [3.16, 2.74, 2.33, 1.97, 1.92, 1.87, 1.87], "Hf24–H226": [2.11, 1.98, 1.94, 1.94, 1.92, 1.89, 1.88], "Hf40–H227": [2.99, 2.62, 2.47, 2.1, 1.98, 1.95, 1.95], "H226–H227": [0.79, 0.93, 1.39, 1.83, 1.93, 1.98, 1.97]}}}, "hydrogen's_vibrations_in_r²SCAN": {"moving_atoms_with_all_others_held": ["H226", "H227"], "harmonic_modes_per_cm": {"start": [293, 509, 672, 829, 1268, 3572], "top": ["552i", 536, 845, 1137, 1756, 2001], "end": [668, 861, 969, 1277, 1597, 1968], "H₂ in the gas": [4437]}, "zero_point_energy_to_add_eV": {"barrier": {"H": -0.054, "D": -0.038}, "top_over_H₂_in_the_gas": {"H": 0.11, "D": 0.08}, "reverse_barrier": {"H": -0.066, "D": -0.047}, "reaction_energy": {"H": 0.012, "D": 0.009}}}, "rates": {"about": "Estimates as (kT/h) exp(−barrier/kT), with any zero-point term above, and with no entropy or tunnelling. They are for atoms that already lie as at that end, so the supply of a reactant isn't in them. A barrier under 0.15 eV has none, nor has a path with no top between its ends, or an end that is held or that lies over a dip. The isotope ratio is from the harmonic partition functions of the modes above. An error of 0.1 eV is a factor of 18 at 125 °C, and of 6 at 400 °C.", "forward at 125 °C": {"log10_per_second": {"HISS": 10.9}, "rate_over_that_with_D_for_every_moving_H": 2.1}, "forward at 400 °C": {"log10_per_second": {"HISS": 12.0}, "rate_over_that_with_D_for_every_moving_H": 1.9}, "reverse at 125 °C": {"log10_per_second": {"HSE06": -11.4, "HISS": -13.7, "r²SCAN": -10.4, "r²SCAN+rVV10": -9.9, "RPBE": -8.7}, "spread_in_decades": 5.0, "rate_over_that_with_D_for_every_moving_H": 1.8}, "reverse at 400 °C": {"log10_per_second": {"HSE06": -1.3, "HISS": -2.6, "r²SCAN": -0.7, "r²SCAN+rVV10": -0.4, "RPBE": 0.4}, "spread_in_decades": 3.0, "rate_over_that_with_D_for_every_moving_H": 1.5}}, "electrons_in_HSE06": {"gap of amorphous HfO₂, eV": 5.55, "start": {"iao_charges": {"H226": -0.04, "H227": 0.08, "Hf24": 1.33, "Hf40": 1.44, "Hf20": 1.31}, "localised orbitals over the valence edge of amorphous HfO₂": [{"eV": 3.12, "spin": "both", "filling": 1.0, "largest_shares": {"Hf20": 0.19, "Hf24": 0.16, "Hf40": 0.15, "H226": 0.14}}, {"eV": 5.82, "spin": "both", "filling": 0.0, "largest_shares": {"Hf40": 0.13, "Hf11": 0.05, "Hf24": 0.04, "Hf12": 0.04}}]}, "top": {"iao_charges": {"H226": -0.08, "H227": -0.03, "Hf24": 1.28, "Hf40": 1.5, "Hf20": 1.38}, "localised orbitals over the valence edge of amorphous HfO₂": [{"eV": 3.01, "spin": "both", "filling": 1.0, "largest_shares": {"H226": 0.21, "H227": 0.17, "Hf20": 0.13, "Hf24": 0.13}}, {"eV": 5.7, "spin": "both", "filling": 0.0, "largest_shares": {"Hf40": 0.16, "H226": 0.05, "Hf6": 0.05, "Hf20": 0.04}}]}, "end": {"iao_charges": {"H226": -0.26, "H227": -0.3, "Hf24": 1.48, "Hf40": 1.61, "Hf20": 1.47}, "localised orbitals over the valence edge of amorphous HfO₂": [{"eV": 0.36, "spin": "both", "filling": 1.0, "largest_shares": {"H227": 0.26, "H226": 0.22, "O80": 0.07, "O162": 0.07}}]}}, "ends_in_HSE06": {"start": [{"atom": "H226", "bonds_angstrom": {"H227": 0.781, "Hf24": 2.132, "Hf40": 2.447}, "bond_angles_degrees": [86.7, 105.1, 134.7]}, {"atom": "H227", "bonds_angstrom": {"H226": 0.781}}, {"atom": "Hf24", "bonds_angstrom": {"O72": 1.98, "O162": 2.075, "O80": 2.124, "H226": 2.132, "O191": 2.16, "O195": 2.2}}, {"atom": "Hf40", "bonds_angstrom": {"O46": 2.0, "O50": 2.03, "O198": 2.164, "O114": 2.226, "O207": 2.323, "H226": 2.447}}, {"atom": "Hf20", "bonds_angstrom": {"O195": 2.097, "O91": 2.099, "O106": 2.149, "O109": 2.15, "O50": 2.211, "O69": 2.326}}], "end": [{"atom": "H226", "bonds_angstrom": {"Hf20": 1.872, "Hf24": 1.879}, "bond_angles_degrees": [133.5]}, {"atom": "H227", "bonds_angstrom": {"Hf40": 1.943, "Hf24": 2.025}, "bond_angles_degrees": [134.8]}, {"atom": "Hf24", "bonds_angstrom": {"H226": 1.879, "O72": 1.95, "H227": 2.025, "O162": 2.031, "O80": 2.101, "O191": 2.145, "O195": 2.702}}, {"atom": "Hf40", "bonds_angstrom": {"H227": 1.943, "O46": 1.963, "O50": 2.066, "O198": 2.155, "O207": 2.249, "O114": 2.33}}, {"atom": "Hf20", "bonds_angstrom": {"H226": 1.872, "O195": 2.069, "O106": 2.08, "O91": 2.101, "O109": 2.175, "O69": 2.198, "O50": 2.365}}]}, "near_atoms_in_HSE06_angstrom": {"start": {"H227": [0.31, -0.11, 0.38], "H226": [0.2, 0.29, -0.29], "Hf24": [0.0, -1.6, -1.25], "O72": [1.3, -1.96, 0.21], "O162": [-1.83, -1.37, -0.31], "O49": [0.9, 1.27, 2.01], "Hf40": [-1.6, 1.66, -1.21], "O46": [-0.68, 2.49, 0.37], "O197": [-1.37, -1.17, 2.25], "Si125": [0.13, 2.68, 1.74], "Si154": [-2.33, -1.89, 1.19], "O195": [1.73, -1.12, -2.53], "O207": [-3.19, 1.01, 0.36], "O50": [-0.27, 2.29, -2.61], "Hf20": [0.91, 0.6, -3.41], "O114": [-2.83, 0.19, -2.34], "Si140": [1.43, 0.57, 3.38], "Si126": [2.87, -2.25, 0.38], "O91": [2.67, 1.26, -2.47], "O80": [-0.87, -2.1, -3.12], "O191": [-0.29, -3.74, -1.39], "Hf36": [-3.96, -0.71, -0.72], "Hf10": [3.78, -0.44, -2.07], "O198": [-3.08, 2.91, -2.17], "O109": [-0.76, 0.32, -4.72], "Hf3": [-2.34, -1.1, -4.1], "Hf34": [0.7, 3.96, -3.31], "O106": [1.73, -0.52, -5.05], "O69": [1.67, 2.43, -4.63], "Hf8": [3.6, 2.67, -3.69]}, "top, those over 0.1 Å from the start": {"H227": [0.0, 0.0, 0.0], "H226": [0.0, 0.33, -0.89], "O162": [-1.89, -1.46, -0.33]}, "end, those over 0.1 Å from the start": {"H227": [-0.68, 0.27, -0.4], "H226": [-0.13, -0.01, -2.28], "Hf24": [-0.21, -1.54, -1.19], "O72": [1.22, -1.67, 0.12], "O162": [-1.99, -1.72, -0.23], "O49": [0.81, 1.35, 1.99], "Hf40": [-1.63, 1.84, -1.04], "O46": [-0.78, 2.75, 0.48], "O197": [-1.47, -1.46, 2.32], "Si125": [0.11, 2.8, 1.82], "Si154": [-2.56, -2.01, 1.29], "O195": [1.94, -1.11, -2.77], "O50": [-0.2, 2.25, -2.48], "Hf20": [1.08, 0.59, -3.57], "O114": [-2.7, 0.21, -2.31], "Si126": [2.76, -2.12, 0.34], "O106": [1.75, -0.48, -5.22]}}, "other_routes_in_r²SCAN": ["Its top lies 0.00 eV over the given one's."], "run_times": ["r²SCAN relaxation in our DFT code (225 atoms): 109 s on 16 vCPUs (AMD EPYC).", "r²SCAN single point with a search for lower states in our DFT code, 5 runs (224 to 226 atoms): 203 to 611 s each on 16 vCPUs (AMD EPYC, Intel Xeon).", "sketches of the reaction's routes from a model of springs: 2 s on 2 vCPUs (AMD EPYC).", "searches for saddles and their ends with a learned potential, and not DFT (226 atoms): 66 s on one shared H100.", "r²SCAN single point in our DFT code, 2 runs (226 atoms): 80 to 94 s each on 16 vCPUs (Intel Xeon).", "r²SCAN relaxation of a reaction's end in our DFT code, 5 runs (224 to 226 atoms): 116 to 275 s each on 16 vCPUs (AMD EPYC, Intel Xeon).", "search of the reaction's routes with the learned potential PET-MAD (226 atoms): 759 s on 16 vCPUs (AMD EPYC).", "r²SCAN elastic band in our DFT code, 2 runs (226 atoms): 770 to 890 s each on 16 vCPUs (AMD EPYC).", "HSE06 relaxation in our DFT code (225 atoms): 633 s on 16 vCPUs (AMD EPYC).", "HSE06 single point with a search for lower states in our DFT code (225 atoms): 48 s on one H200.", "HSE06 relaxation of a reaction's end in our DFT code, 3 runs (224 to 226 atoms): 928 to 1,042 s each on 16 vCPUs (Intel Xeon, Intel Xeon 6975P-C).", "HSE06 elastic band in our DFT code (226 atoms): 8,916 s on 32 vCPUs (AMD EPYC 9755).", "HSE06 single point with a search for lower states in our DFT code, 4 runs (224 to 226 atoms): 1,314 to 2,546 s each on 32 vCPUs (AMD EPYC, AMD EPYC 9755).", "HISS single point with a search for lower states in our DFT code, 4 runs (224 to 226 atoms): 1,280 to 2,693 s each on 32 vCPUs (AMD EPYC, AMD EPYC 9755, Intel Xeon).", "HISS single point with a search for lower states in our DFT code (225 atoms): 75 s on one H200.", "RPBE single point with a search for lower states in our DFT code, 5 runs (224 to 226 atoms): 91 to 766 s each on 16 vCPUs (AMD EPYC, Intel Xeon).", "r²SCAN+rVV10 single point with a search for lower states in our DFT code, 5 runs (224 to 226 atoms): 117 to 510 s each on 16 vCPUs (AMD EPYC, Intel Xeon).", "r²SCAN displacements of hydrogen in our DFT code, 3 runs (226 atoms): 260 to 1,783 s each on 16 vCPUs (AMD EPYC, Intel Xeon)."]}